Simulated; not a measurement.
{"guest": "F", "face": "hexagonal MoSi₂(10-11)", "about": "F in place of Mo, from the face inwards. That bears on whether it gathers at the face of a growing film of MoSi2, or is buried in it. The face was cut from the crystal with a = 4.61, c = 6.60 Å, with Si outermost.", "method": "Plane-wave PAW DFT in VASP 6.6.1, with its usual datasets at 450 eV. rev-vdW-DF2 made the structures, from the proposals of the learned potential PET-MAD. RPBE, BEEF-vdW and r²SCAN+rVV10 are single points on those, with all lengths scaled to each one's own lattice. The face is an ideal one, in a small cell with no other defect, and energies are electronic unless they say otherwise. The slab is Mo18Si40, 10.2 Å thick with its lowest 18 atoms held, in a cell of 0.71 nm² by 23.8 Å. Its k-mesh is 3×3 for structures and 4×4 shifted for energies, which are extrapolated from a Gaussian smearing of 0.2 eV, and have a dipole correction. The slab's runs have no spin, and each state was tested for a magnet from one start in rev-vdW-DF2. Against rev-vdW-DF2's, lengths are +0.5% in RPBE, +0.0% in BEEF-vdW, -0.5% in r²SCAN+rVV10. The guest is counted from HF less ½ H2, in the gas, and the atom that it replaces from solid Mo, which needn't be in equilibrium with this compound.", "search": "One Mo atom was replaced in each of 4 of its planes. At each site, PET-MAD relaxed 32 starts up to 1.5 Å off the site, and DFT the lowest one or two that stayed within 2.4 Å of it and left the other atoms on theirs. Any structure in which whole planes of the film had slid was set aside, even if lower, since these values are for the unfaulted film. The guest may be lower between the atoms, on top of the face, or where a neighbour has filled the site, none of which is sought here, and nor is any barrier.", "known_errors": ["Our check against measurements, mostly quoted ones, had only lone atoms in pure metals, with no halogen and only two on a lattice site. It added the interstitials' zero-point energies. For the deepest H's energy against the enthalpy of solution in the bulk, in 14 cases (H), rev-vdW-DF2 was off by a mean 0.11 eV (24% of their mean size), and by 21% in the changes between them, which met our mark. The first figure is 42% in RPBE, 52% in BEEF-vdW and 23% in r²SCAN+rVV10. For the face's state against the deepest, beside the enthalpy of segregation, in 15 cases (C, S, Si and H), rev-vdW-DF2 was off by a mean 0.29 eV (23% of their mean size), and by 56% in the changes between them, which missed our mark. The first figure is 25% in RPBE, 25% in BEEF-vdW and 30% in r²SCAN+rVV10. Those on a lattice site were off by 0.70 eV (50%) and 0.75 eV (79%), against measurements that we had marked beforehand as weak.", "In random samples, the differences between a case's states and tops moved by a mean 0.01 eV (1% of their mean size) and at most 0.10 eV, in 174 cases, with two more k-points each way in rev-vdW-DF2. Lone atoms' formation energies then moved by a mean 0.01 eV (1% of their mean size) and at most 0.14 eV, in 171 cases. The Bader charges' grid wasn't tested.", "Our DFT code, a second code with its own datasets, differed on the energies between states and tops by a mean 0.02 eV (1% of their mean size) and at most 0.14 eV, in 122 cases, and in r²SCAN+rVV10 by a mean 0.02 eV (1% of their mean size) and at most 0.15 eV, in 122 cases. It didn't repeat the formation energies.", "On lattice sites, a larger slab moved those differences in rev-vdW-DF2 by a mean 0.11 eV (13% of their mean size) and at most 0.53 eV, in 18 cases, and the formation energies by a mean 0.09 eV (5% of their mean size) and at most 0.59 eV, in 20 cases.", "Between the atoms, a larger slab moved those differences in rev-vdW-DF2 by a mean 0.08 eV (4% of their mean size) and at most 0.37 eV, in 9 cases, and the formation energies by a mean 0.05 eV (4% of their mean size) and at most 0.20 eV, in 9 cases.", "With three times the starts, on the same potential, 1 of 119 states and 1 of 15 tops were new or over 0.05 eV lower."], "sites": [{"site_under_the_outermost_atoms_Å": 1.2, "the_guest_lies": "beside or over the vacancy, rather than in it", "formation_energy_eV": {"rev-vdW-DF2": 1.46, "RPBE": 1.78, "BEEF-vdW": 1.61, "r²SCAN+rVV10": 1.61, "range": "0.32 eV, 20% of their mean size", "signs": "agree"}, "energy_over_that_at_4.6_Å_eV": {"rev-vdW-DF2": -2.08, "RPBE": -2.25, "BEEF-vdW": -2.33, "r²SCAN+rVV10": -2.22, "range": "0.25 eV, 11% of their mean size", "signs": "agree"}, "in_rev-vdW-DF2": {"move_off_the_site_Å": 2.13, "height_over_the_clean_face's_outermost_atoms_Å": 0.31, "nearest_neighbours_Å": {"Si": [1.68]}, "bader_charge_e": -0.88, "largest_move_of_a_film_atom_Å": 0.89, "it_and_its_neighbours_Å": "F 0.00 0.00 0.31; Si -0.85 -0.16 -1.13"}}, {"site_under_the_outermost_atoms_Å": 1.7, "outcome": "No minimum was found with the guest on that site. DFT's starts ended 1 with one of the film's atoms moved by over 1.5 Å and 3 with the guest over 2.4 Å from the site."}, {"site_under_the_outermost_atoms_Å": 2.4, "the_guest_lies": "beside or over the vacancy, rather than in it", "formation_energy_eV": {"rev-vdW-DF2": 2.81, "RPBE": 3.35, "BEEF-vdW": 3.18, "r²SCAN+rVV10": 3.08, "range": "0.54 eV, 17% of their mean size", "signs": "agree"}, "energy_over_that_at_4.6_Å_eV": {"rev-vdW-DF2": -0.73, "RPBE": -0.67, "BEEF-vdW": -0.77, "r²SCAN+rVV10": -0.75, "range": "0.10 eV, 14% of their mean size", "signs": "agree"}, "in_rev-vdW-DF2": {"move_off_the_site_Å": 1.1, "height_over_the_clean_face's_outermost_atoms_Å": -1.47, "nearest_neighbours_Å": {"Si": [1.79]}, "bader_charge_e": -0.93, "largest_move_of_a_film_atom_Å": 0.62, "it_and_its_neighbours_Å": "F 0.00 0.00 -1.47; Si -0.60 -0.83 0.00"}}, {"site_under_the_outermost_atoms_Å": 4.6, "the_guest_lies": "beside or over the vacancy, rather than in it", "formation_energy_eV": {"rev-vdW-DF2": 3.54, "RPBE": 4.03, "BEEF-vdW": 3.94, "r²SCAN+rVV10": 3.83, "range": "0.49 eV, 13% of their mean size", "signs": "agree"}, "in_rev-vdW-DF2": {"move_off_the_site_Å": 1.05, "height_over_the_clean_face's_outermost_atoms_Å": -3.82, "nearest_neighbours_Å": {"Si": [1.77]}, "bader_charge_e": -0.93, "largest_move_of_a_film_atom_Å": 0.43, "it_and_its_neighbours_Å": "F 0.00 0.00 -3.82; Si 0.07 -1.72 -3.39"}}], "doubts": ["Some of these results are doubtful; see the notes after them."], "notes_on_the_results": {"doubts": ["The state at 1.2 Å isn't the lowest that was found. A structure with the guest over 2.4 Å from the site lies 0.68 eV lower, in rev-vdW-DF2 on the structures' mesh, and such structures weren't sought for themselves.", "The state at 2.4 Å isn't the lowest that was found. A structure with the guest over 2.4 Å from the site lies 1.74 eV lower, in rev-vdW-DF2 on the structures' mesh, and such structures weren't sought for themselves."]}, "run_times": ["rev-vdW-DF2 single points on a crystal at several volumes in VASP, 2 runs (1 to 9 atoms): 353 to 502 s each on 16 vCPUs (AMD EPYC, Intel Xeon).", "RPBE single points on a crystal at several volumes in VASP, 2 runs (1 to 9 atoms): 25 to 166 s each on 16 vCPUs (AMD EPYC, Intel Xeon).", "BEEF-vdW single points on a crystal at several volumes in VASP, 2 runs (1 to 9 atoms): 420 to 733 s each on 16 vCPUs (AMD EPYC).", "r²SCAN+rVV10 single points on a crystal at several volumes in VASP, 2 runs (1 to 9 atoms): 94 to 584 s each on 16 vCPUs (AMD EPYC).", "a search with the learned potential PET-MAD, 5 runs (58 atoms): 49 to 144 s each on 16 vCPUs (AMD EPYC).", "rev-vdW-DF2 relaxation of a slab in VASP, with the learned potential PET-MAD choosing the steps, 13 runs (58 atoms): 481 to 2,476 s each on 16 vCPUs (AMD EPYC, Intel Xeon).", "rev-vdW-DF2 single point on a slab in VASP, with Bader's charges by critic2, 4 runs (58 atoms): 391 to 805 s each on 16 vCPUs (AMD EPYC, Intel Xeon).", "RPBE, BEEF-vdW and r²SCAN+rVV10 single points on a slab in VASP, 4 runs (58 atoms): 1,382 to 2,742 s each on 16 vCPUs (AMD EPYC).", "rev-vdW-DF2 test for spin in VASP, 4 runs (58 atoms): 770 to 1,250 s each on 16 vCPUs (AMD EPYC, Intel Xeon).", "rev-vdW-DF2 relaxation of a molecule, and its single points in four functionals, in VASP, 2 runs (2 atoms): 132 to 278 s each on 16 vCPUs (AMD EPYC, Intel Xeon)."]}